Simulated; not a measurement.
{"formula": "Y2CuSe4", "space_group": "P2_1/m", "property": "plasma frequency and Fermi velocity", "method": {"name": "r²SCAN", "program": "The DFT code and BoltzTraP2 26.3.1", "known_error": "In our tests on 28 metals, its plasma frequencies missed the measured ones by 13% in the median and were mostly too high, most of all in the magnets Fe and FeSn, at 1.7 and 2.6 times the measured."}, "notes": ["BoltzTraP2 interpolated the bands from 1356 irreducible k-points. The sums over the Fermi surface are at 300 K, without spin–orbit coupling. The plasma frequency is Drude's, unscreened. All electrons are taken to have one mean free path λ, which isn't calculated. Correlations that make electrons heavier are left out."], "caution": "Some of these results are doubtful; see the notes after them.", "structure": {"cell": {"a": 6.965, "b": 5.867, "c": 8.042, "beta": 106.73}, "sites": [["Y", "2e", 0.2309, 0.25, 0.4313], ["Y", "2e", 0.239, 0.25, 0.9353], ["Cu", "2e", 0.7599, 0.25, 0.3159], ["Se", "2e", 0.9308, 0.25, 0.1022], ["Se", "2e", 0.933, 0.25, 0.6141], ["Se", "4f", 0.4856, 0.5093, 0.2461]], "relaxed_in": "r²SCAN", "starting_structure": "a calculated one from the Alexandria database"}, "values": {"plasma_frequency_eV": 3.32, "rms_fermi_velocity_1e5_m_per_s": 11.7, "resistivity_times_mean_free_path_1e-16_ohm_m2": 51.9, "lowest_plasma_frequency_eV": 0.15, "highest_plasma_frequency_eV": 5.75, "resistivity_times_mean_free_path_along_best_axis_1e-16_ohm_m2": 17.3, "resistivity_times_mean_free_path_along_worst_axis_1e-16_ohm_m2": null}, "ground_state": {"method": "r²SCAN", "program": "dft", "energy_above_hull_meV_per_atom": 86, "magnetic_order": "none"}, "notes_on_the_results": {"notes": ["The plasma frequency is 5.75 eV along b, 0.18 at 16° from c and 0.15 at 16° from the normal to the bc plane, with a root mean square of 3.32. On their own k-mesh, these sums have 0.069 states per eV and atom at the Fermi level.", "The resistivity times λ is 17.3 × 10⁻¹⁶ Ω m² along b, 18000 at 15° from c and 25000 at 15° from the normal to the bc plane, with a harmonic mean of 51.9. A product of over 999 isn't given as a value, since it is only rough, and the k-mesh's noise can make it far too low.", "A plasma frequency under 0.2 eV may be mostly the k-mesh's noise.", "Its free electrons move almost only along one direction. Such a metal often opens a gap by a Peierls distortion, which needs a larger cell or less symmetry than the relaxation allows."]}, "run_times": {"this_property": ["r²SCAN single point with band energies, 8 runs (14 atoms, 150 k-points): from 14 s (bands at 75 k-points) to 46 s (bands at 678 k-points) on 16 vCPUs (AMD EPYC), summing to 4.1 min.", "BoltzTraP2, band interpolation and Boltzmann transport, 4 runs (14 atoms, 2 bands): from 2 s (75 irreducible k-points) to 5 s (1,356 irreducible k-points) on 4 vCPUs (AMD EPYC), summing to 11 s.", "Together these used 67 vCPU-minutes."]}}